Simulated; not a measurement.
{"formula": "MgTi2O5", "space_group": "Cmcm", "property": "the gap in a hybrid whose exact exchange follows the crystal's screening at every distance", "method": {"name": "a range-separated dielectric-dependent hybrid, starting from the crystal as relaxed in r²SCAN", "program": "dft", "run_in": "DD-RSH-CAM", "in_general": "DD-RSH-CAM (Chen et al., 2018, Phys. Rev. Materials 2, 073803) has full exact exchange at short range, and at long range a share 1/ε∞, by r²SCAN. Elements beyond Ni bring spin–orbit coupling, except beside some lanthanides. Zero-point motion is omitted. On 37 semiconductors without O or Cu, at measured cells, its mean error was 0.16 eV, and plain HSE06's 0.22. Many oxides' gaps are 0.5 to 1 eV too wide. The DFT code gives the permittivity, the screening and the levels. Our own scripts fit the range, and find the band edges, taking levels between the k-mesh's points from a like hybrid of shorter range.", "caveats": ["Where a band edge is made of d levels whose shell isn't full, DD-RSH-CAM's gap can be far too wide: by 1 to 3 eV in the monoxides from MnO to NiO (Liu et al., 2020, J. Phys.: Condens. Matter 32, 015502). In our tests it is 0.7 eV too wide in TiO₂, whose shell is empty, and in LiCoO₂, whose cobalt has no moment, it is 6.5 eV where HSE06 gives 4.2.", "Real samples have Mg and Ti partly exchanged. This is the fully ordered structure."]}, "notes": ["The DFT code calculated the crystal as relaxed in r²SCAN, with no atom moved, and made its orbitals self-consistent in the dielectric-dependent hybrid DD-RSH-CAM. Here its share of exact exchange falls from 100% at short range to 21.3% at long range, and the rest is PBE's. The share is half way down when two electrons are 0.35 Å apart.", "Where a band edge is made of d levels whose shell isn't full, DD-RSH-CAM's gap can be far too wide: by 1 to 3 eV in the monoxides from MnO to NiO (Liu et al., 2020, J. Phys.: Condens. Matter 32, 015502). In our tests it is 0.7 eV too wide in TiO₂, whose shell is empty, and in LiCoO₂, whose cobalt has no moment, it is 6.5 eV where HSE06 gives 4.2."], "structure": {"cell": {"a": 3.728, "b": 9.724, "c": 10.015}, "sites": [["Mg", "4c", 0, 0.196, 0.25], ["Ti", "8f", 0, 0.1328, 0.5672], ["O", "4c", 0, 0.7833, 0.25], ["O", "8f", 0, 0.0465, 0.113], ["O", "8f", 0, 0.3137, 0.0623]], "relaxed_in": "r²SCAN", "starting_structure": "a calculated one from the Materials Project"}, "values": {"band_gap_by_DD-RSH-CAM_in_eV": 5.93, "excess_of_the_least_direct_gap_over_the_band_gap_by_DD-RSH-CAM_in_eV": 0.06, "electronic_permittivity_by_r²SCAN": 4.7, "inverse_range_of_the_screening_in_Å⁻¹": 1.37}, "notes_on_the_results": {"notes": ["The share at long range is the inverse of the electronic permittivity, which by perturbation theory in r²SCAN is 4.70, the mean of the principal values 4.39, 4.74 and 4.97.", "The inverse range, μ = 1.37 Å⁻¹, is fitted to the screening, as calculated at 766 wavevectors in the random-phase approximation on r²SCAN's bands.", "Band gap in DD-RSH-CAM, without spin–orbit coupling: 5.93 eV, indirect, from Γ to the zone-boundary point k = (0, 1, 0). The least direct gap is 5.99 eV, at Γ. Here k is in the reciprocal axes of the conventional cell."]}, "run_times": {"this_calculation": ["r²SCAN DFPT permittivity and Born charges with their ground state (16 atoms, 48 k-points, 256-point k-mesh for the field's response in a reduced basis): 3.9 min on 16 vCPUs (Intel Xeon).", "RPA@r²SCAN dielectric matrix at one q-point with its ground state (16 atoms, 5 k-points, 757 empty bands, 150 eV screening cutoff): 36 s on 16 vCPUs (Intel Xeon).", "DD-RSH-CAM single point (16 atoms, 30 k-points): 22 s on 16 vCPUs (Intel Xeon).", "DD-RSH-CAM's screened stand-in single point with band energies (16 atoms, 30 k-points, bands at 5 k-points): 65 s on 16 vCPUs (AMD EPYC).", "Together these used 95 vCPU-minutes."]}}